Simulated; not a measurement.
{"formula": "SrBi4Cu3O12", "space_group": "Im-3", "property": "relaxed structure and formation energy", "method": {"name": "r²SCAN+U (U = 3 eV on Cu)", "program": "dft", "known_error": "On oxides, oxysalts and halides of mono- and divalent Cu in our tests, each left out of the fit of its elements' energies, it missed measured formation enthalpies by 0.02 eV per atom on average. Its competing phases and elements may have used any of our builds. Put on one zero, their energies agreed within 0.13 meV per atom in nine of ten, but about one magnetic run in fifty ended in another state."}, "notes": ["A learned potential took the relaxation's first steps, and DFT finished it. No distortion of lower symmetry was looked for, except any that an order of spins or orbitals brings, so the crystal may be unstable against one.", "The values with spin–orbit coupling rest on a further run, with no atom moved and the spins started along c. All the others leave it out. In our tests on four compounds of Pb, formation energies lay 0.12 eV per atom below measured enthalpies on average without the coupling, and 0.03 below with it.", "The hull is built from a list of measured and predicted phases of these elements, in the same method. Most of those were relaxed by a learned potential and then loosely by DFT, which in a few left the potential's cell as it was.", "The energies of the metals with a U, and of O₂, F₂ and Cl₂, each have a shift that is fitted to measured formation enthalpies.", "The formation energy is relative to fcc Sr (ferromagnetic in r²SCAN, unlike the real metal; the moments lower that metal by about 8 meV per Sr atom), rhombohedral Bi, Cu's fitted energy and O₂'s fitted energy.", "Our list of phases has no other structure of this formula, so none was compared.", "r²SCAN+U can choose the wrong magnetic order, or give one to a crystal that really has none."], "caution": "Some of these results are doubtful; see the notes after them.", "values": {"formation_energy_eV_per_atom": -1.246, "energy_above_hull_meV_per_atom": 76, "band_gap_eV": 0.0, "states_at_fermi_level_per_eV_per_atom": 0.13, "unenhanced_sommerfeld_coefficient_mJ_per_K2_per_mol_of_atoms": 0.3, "density_g_per_cm3": 8.13, "volume_Å3_per_atom": 13.34, "magnetic_order": "antiferromagnetic", "kind_of_order_is_decided_in_this_method": true, "net_moment_μB_per_formula_unit": 0.0, "formation_energy_with_spin_orbit_eV_per_atom": -1.148, "band_gap_with_spin_orbit_eV": 0.0, "states_at_fermi_level_with_spin_orbit_per_eV_per_atom": 0.13, "dimensions_of_bonding": 3, "is_polar": false, "nearest_neighbours_Å": {"Cu–O": 1.98, "Bi–O": 2.22, "Sr–O": 2.88}, "neighbours": {"Sr": "12 O at 2.88 Å [SrO₁₂ icosahedron]", "Bi": "6 O at 2.22 Å [BiO₆ octahedron]", "Cu": "4 O at 1.98 Å [CuO₄ square, angles 82 to 98°]", "O": "1 Cu at 1.98 Å, 2 Bi at 2.22 Å and 1 Sr at 2.88 Å"}, "shortest_distances_of_other_pairs_Å": {"Sr–Bi": 3.51, "Bi–Cu": 3.51}, "lowest_mixture_of_other_formulas": [{"formula": "BiO2", "space_group": "C2/c", "share_of_atoms": 0.3, "formation_energy_eV_per_atom": -1.199, "structure_is_from": "the Materials Project"}, {"formula": "Sr2Bi2O7", "space_group": "Imma", "share_of_atoms": 0.275, "formation_energy_eV_per_atom": -1.969, "structure_is_by_analogy": true}, {"formula": "CuO", "space_group": "C2/c", "share_of_atoms": 0.25, "formation_energy_eV_per_atom": -0.813, "structure_is_from": "the Materials Project"}, {"formula": "Bi2CuO4", "space_group": "P4/ncc", "share_of_atoms": 0.175, "formation_energy_eV_per_atom": -1.241, "structure_is_from": "the Materials Project"}], "energy_above_that_mixture_meV_per_atom": 76}, "structure": {"cell": {"a": 8.111}, "sites": [["Sr", "2a", 0, 0, 0], ["Bi", "8c", 0.25, 0.25, 0.25], ["Cu", "6b", 0, 0.5, 0.5], ["O", "24g", 0, 0.1602, 0.3165]], "relaxed_in": "r²SCAN+U (U = 3 eV on Cu)", "before_relaxation": {"source": "a calculated one from the Alexandria database", "space_group": "Im-3", "cell": {"a": 8.233}, "sites": [["Sr", "2a", 0, 0, 0], ["Bi", "8c", 0.25, 0.25, 0.25], ["Cu", "6b", 0, 0.5, 0.5], ["O", "24g", 0, 0.1549, 0.3224]]}}, "notes_on_the_results": {"notes": ["The states at the Fermi level are averaged over about 0.1 eV. Its bands overlap so little that this average may be what gives it most of them, so they and the Sommerfeld coefficient are only rough.", "Through its 12 O, Sr shares faces with 8 Bi, and edges with 6 Cu. Through its 6 O, Bi shares faces with 2 Sr, and corners with 6 Bi (Bi–O–Bi 132°) and 6 Cu. Through its 4 O, Cu shares edges with 2 Sr, and corners with 8 Bi.", "Occupations of the d shells' natural orbitals, out of 1 for each spin, with U = 3 eV on Cu: Cu, majority 1.00, 0.99 × 2, 0.98 × 2 and minority 1.00, 0.99 × 2, 0.98, 0.41.", "The electrons with a U may settle in several states, and this is the lowest that a search found in this cell.", "It has no gap, as the valence and conduction bands overlap, by at least 0.17 eV.", "With spin–orbit coupling it has no gap, as the valence and conduction bands overlap by at least 0.16 eV. Without it there is none, as they overlap by at least 0.17 eV. The two overlaps come from different k-points, so a change in them needn't all be the coupling's.", "The crystal comes out as a metal with its U, which suits insulators: a U favours moments, and an order of charges or orbitals that would open a gap can be missed."]}, "run_times": {"relaxation_and_ground_state": ["The learned potential PET-MAD, first guess at the structure, which DFT may not use (20 atoms): 12 s on 4 vCPUs (AMD EPYC).", "r²SCAN+U single point, 7 runs: from 12 s (20 atoms, 5×5×5 k-mesh, light settings) to 31 s (20 atoms, 32 k-points, spin-polarised) on 4 vCPUs (Intel Xeon), summing to 2.5 min.", "r²SCAN+U single point, 6 runs (spin-polarised): from 9 s (20 atoms, 5×5×5 k-mesh, light settings) to 22 s (40 atoms, 6×6×6 k-mesh) on 16 vCPUs (AMD EPYC), summing to 90 s.", "r²SCAN+U search for the lowest filling of the orbitals, 2 runs (spin-polarised, light settings): 15 s (20 atoms, 2×2×2 k-mesh) and 29 s (40 atoms, 4 k-points) on 4 vCPUs (Intel Xeon).", "r²SCAN+U relaxation (20 atoms, 6×6×6 k-mesh, spin-polarised, 5 steps): 14 s on 16 vCPUs (AMD EPYC).", "r²SCAN+U single point with band energies, 4 runs (40 atoms, 6×6×6 k-mesh, spin-polarised): from 51 s (bands at 23 k-points) to 90 s (bands at 35 k-points) on 16 vCPUs, summing to 4.4 min.", "r²SCAN+U single point with density of states (40 atoms, 32 k-points, 256-point k-mesh for the density of states, spin-polarised): 29 s on 16 vCPUs (Intel Xeon).", "r²SCAN+U+SOC single point with density of states (40 atoms, 32 k-points, 256-point k-mesh for the density of states): 3.2 min on 16 vCPUs (AMD EPYC).", "r²SCAN+U+SOC single point with band energies (40 atoms, 32 k-points, bands at 10 k-points): 82 s on 16 vCPUs (AMD EPYC).", "Together these used 3.2 vCPU-hours."]}}